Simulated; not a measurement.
{"material": "amorphous Hf₅₉Si₁₈Al₁₅Ti₈ oxide", "family": "amorphous high-κ oxides", "design": {"base": "Hf", "second": "Al", "second_percent": 15, "third": "Si", "third_percent": 18, "fourth": "Ti", "fourth_percent": 8, "nitrogen": 0}, "nominal_atomic_percent": {"Al": 5.13, "Hf": 20.17, "O": 65.81, "Si": 6.15, "Ti": 2.74}, "method": "One cell of this glass, which learned potentials quenched from the melt and DFT then relaxed. One cell's values scatter about the glass's. Springs kept the hot anions from pairing. So fast a quench leaves more disorder than a real glass has, and the composition may really crystallise or unmix. VASP then calculated the cells in r²SCAN+rVV10 at one k-point, without spin. A cell counts as relaxed if no force is over 0.15 eV/Å. A learned potential proposes how the ions follow a strain or a field, and directions in which it slides are pinned. That can leave one cell's modulus a fifth too high. The moduli are Voigt's averages, an upper bound. Neighbours are counted within 1.32 times the cation's usual distance to its three nearest anions, and their means are over the cations. The mean bond length averages each kind of bond's median. The formation energy is from the elements' crystals and molecules, whose runs had their own cutoff and k-meshes, with no correction. The electrons' responses are plain r²SCAN's. The spectrum is of independent electrons on a finer mesh, with the empty bands raised by HSE06's shift. Tauc's line is fitted where α is 30,000 to 200,000 per cm, and no gap is given where it ends well below the cells' lowest transitions. The index is at 633 nm, from ε∞ in a finite field, with that spectrum's dispersion.", "check_against_measurements": {"summary": "Against measurements on dense films and bulk glasses of oxides and oxynitrides, this method's mean error, and its root-mean-square error in a change, were: density 1% low and 5% (45 cases); Young's modulus 18% low and 21% (29 cases); index 1% high and 3% (34 cases); dielectric constant κ 3% low and 37% (76 cases); Tauc gap 13% low and 23% (31 cases, and 1 with no value). Over amorphous materials of all sorts, they were 1% high and 2% for 50 bond lengths, and 1% high and 13% for 53 coordination numbers. No formation energy or thermal conductivity was compared.", "properties": {"density": {"bar": "met", "least_change_taken_as_resolved": "12%"}, "Young's modulus": {"bar": "missed, with an error in a change of 21% (23% among films), against a bar of 11% and 64% for predicting no change", "least_change_taken_as_resolved": "26%"}, "refractive index": {"bar": "missed, with an error in a change of 4.1% among films, against a bar of 3.5% and 19% for predicting no change", "least_change_taken_as_resolved": "7%"}, "dielectric constant κ": {"bar": "missed, with an error in a change of 37% (45% among films), against a bar of 15% and 90% for predicting no change", "least_change_taken_as_resolved": "57%"}, "Tauc gap": {"bar": "missed, with an error in a change of 23%, against a bar of 9% and 39% for predicting no change", "least_change_taken_as_resolved": "26%"}, "mean bond length": {"bar": "missed, with an error in a change of 2.7% among films, against a bar of 2% and 22% for predicting no change", "least_change_taken_as_resolved": "4%"}, "mean coordination number": {"bar": "missed, with an error in a change of 13% (15% among films), against a bar of 10% and 69% for predicting no change", "least_change_taken_as_resolved": "17%"}}}, "atoms_in_the_cell": {"Al": 6, "Hf": 20, "O": 65, "Si": 6, "Ti": 2}, "density_g_per_cm3": 7.127, "youngs_modulus_gpa": 127.798, "mean_coordination": 5.735, "mean_bond_length_angstrom": 2.003, "formation_energy_ev_per_atom": -3.474, "static_dielectric_constant": 14.113, "refractive_index": 1.959, "tauc_gap_ev": 4.664, "bulk_modulus_gpa": 118.554, "shear_modulus_gpa": 48.396, "electronic_dielectric_constant": 3.739, "hse06_gap_between_levels_at_gamma_ev": 4.388, "failures": [], "structure_from_the_learned_potential": {"cubic_cell_side_angstrom": 10.574, "positions_angstrom": {"Al": [[2.905, 9.081, 5.761], [0.543, 10.299, 1.375], [10.466, 6.172, 0.612], [2.399, 2.332, 5.512], [4.915, 0.488, 5.633], [0.045, 8.558, 6.032]], "Hf": [[1.636, 3.324, 8.391], [6.336, 5.156, 9.622], [1.005, 4.29, 2.785], [3.802, 0.997, 8.477], [3.266, 1.528, 0.942], [5.354, 3.52, 6.857], [6.591, 1.834, 0.933], [3.251, 8.838, 0.603], [7.119, 1.055, 8.468], [10.231, 0.948, 6.889], [5.551, 6.295, 2.624], [8.182, 4.172, 2.517], [5.432, 6.781, 6.275], [3.161, 5.286, 0.667], [4.293, 3.595, 3.466], [2.466, 5.795, 5.367], [2.047, 6.742, 8.482], [5.307, 9.467, 3.101], [7.998, 0.292, 3.47], [9.366, 6.42, 7.797]], "O": [[7.021, 3.458, 5.787], [6.141, 7.156, 9.681], [7.373, 3.797, 0.527], [4.056, 9.82, 4.597], [9.89, 7.449, 1.747], [4.248, 2.111, 4.96], [8.011, 10.455, 6.994], [6.555, 9.839, 9.277], [10.032, 0.22, 2.686], [7.29, 5.965, 6.45], [1.604, 8.869, 1.768], [7.804, 2.183, 2.676], [2.434, 7.716, 4.455], [9.564, 0.956, 4.927], [5.129, 5.267, 7.937], [0.902, 2.499, 6.548], [1.851, 8.726, 9.046], [7.913, 8.492, 0.533], [2.647, 3.526, 1.797], [8.625, 4.896, 4.29], [8.136, 1.605, 10.178], [0.837, 5.818, 4.061], [3.329, 2.648, 7.207], [6.128, 4.412, 3.185], [5.383, 1.478, 9.874], [2.941, 2.484, 9.734], [4.472, 4.974, 5.444], [6.387, 0.146, 4.607], [4.841, 7.99, 1.705], [8.904, 8.034, 6.21], [1.967, 5.034, 7.136], [6.252, 8.52, 6.742], [10.24, 9.651, 7.795], [1.486, 1.156, 1.484], [0.601, 7.122, 6.942], [5.564, 1.383, 7.156], [10.47, 3.434, 9.438], [10.483, 8.403, 4.218], [6.708, 3.33, 8.515], [5.13, 5.183, 0.673], [1.446, 6.047, 1.514], [0.112, 6.531, 9.453], [10.553, 10.035, 10.362], [3.288, 7.059, 10.208], [7.548, 6.348, 2.046], [8.9, 2.059, 7.873], [3.745, 10.307, 6.912], [8.355, 5.307, 9.276], [7.846, 8.8, 3.124], [4.87, 2.347, 1.99], [8.182, 8.083, 8.491], [6.632, 0.078, 1.94], [10.318, 2.846, 3.253], [2.222, 4.931, 9.545], [3.412, 7.367, 6.732], [2.346, 3.837, 4.476], [1.626, 1.279, 4.28], [1.302, 9.755, 5.97], [1.328, 0.825, 8.415], [3.293, 10.489, 10.098], [9.895, 4.721, 1.498], [9.377, 4.695, 6.809], [3.686, 5.535, 2.882], [5.52, 7.403, 4.287], [3.97, 10.348, 1.906]], "Si": [[8.313, 7.801, 1.938], [8.102, 4.675, 5.787], [0.131, 1.341, 3.747], [7.789, 8.866, 7.038], [7.111, 8.412, 9.729], [0.765, 9.928, 8.975]], "Ti": [[1.016, 7.587, 3.219], [8.717, 3.321, 9.374]]}}, "structure_relaxed_by_dft": {"cubic_cell_side_angstrom": 10.547, "positions_angstrom": {"Al": [[2.885, 9.077, 5.745], [0.526, 10.252, 1.367], [10.445, 6.167, 0.609], [2.385, 2.342, 5.5], [4.9, 0.482, 5.624], [0.052, 8.539, 6.03]], "Hf": [[1.636, 3.309, 8.374], [6.324, 5.139, 9.598], [0.995, 4.287, 2.785], [3.813, 0.993, 8.466], [3.24, 1.524, 0.961], [5.335, 3.516, 6.829], [6.57, 1.823, 0.935], [3.254, 8.813, 0.595], [7.12, 1.069, 8.428], [10.224, 0.925, 6.852], [5.539, 6.281, 2.611], [8.16, 4.157, 2.506], [5.409, 6.767, 6.261], [3.153, 5.258, 0.677], [4.283, 3.594, 3.466], [2.424, 5.799, 5.371], [2.065, 6.709, 8.478], [5.296, 9.438, 3.1], [7.977, 0.298, 3.474], [9.354, 6.399, 7.769]], "O": [[7.013, 3.427, 5.765], [6.114, 7.138, 9.646], [7.344, 3.79, 0.526], [4.028, 9.812, 4.577], [9.869, 7.446, 1.748], [4.239, 2.115, 4.954], [8.021, 10.431, 6.959], [6.534, 9.827, 9.235], [9.99, 0.2, 2.671], [7.266, 5.932, 6.438], [1.604, 8.839, 1.756], [7.779, 2.175, 2.669], [2.417, 7.716, 4.455], [9.546, 0.966, 4.901], [5.098, 5.253, 7.925], [0.894, 2.497, 6.53], [1.869, 8.695, 9.031], [7.889, 8.482, 0.53], [2.629, 3.504, 1.808], [8.619, 4.894, 4.274], [8.122, 1.597, 10.157], [0.818, 5.829, 4.055], [3.321, 2.64, 7.189], [6.117, 4.404, 3.183], [5.383, 1.491, 9.84], [2.94, 2.47, 9.716], [4.46, 4.964, 5.43], [6.365, 0.136, 4.609], [4.842, 7.974, 1.688], [8.893, 7.985, 6.196], [1.971, 5.005, 7.139], [6.239, 8.503, 6.717], [10.227, 9.588, 7.764], [1.452, 1.146, 1.494], [0.636, 7.086, 6.895], [5.554, 1.38, 7.13], [10.452, 3.422, 9.433], [10.442, 8.427, 4.21], [6.708, 3.323, 8.479], [5.123, 5.173, 0.678], [1.444, 6.027, 1.519], [0.125, 6.522, 9.422], [10.516, 9.994, 10.326], [3.284, 7.022, 10.195], [7.532, 6.327, 2.027], [8.902, 2.048, 7.86], [3.736, 10.273, 6.899], [8.343, 5.302, 9.258], [7.797, 8.772, 3.124], [4.856, 2.344, 1.986], [8.162, 8.057, 8.469], [6.61, 0.074, 1.94], [10.279, 2.836, 3.22], [2.2, 4.901, 9.542], [3.403, 7.357, 6.718], [2.328, 3.851, 4.475], [1.63, 1.29, 4.261], [1.283, 9.769, 5.947], [1.329, 0.814, 8.389], [3.291, 10.466, 10.077], [9.868, 4.721, 1.491], [9.367, 4.669, 6.793], [3.674, 5.528, 2.872], [5.491, 7.392, 4.278], [3.948, 10.32, 1.905]], "Si": [[8.287, 7.787, 1.934], [8.088, 4.651, 5.768], [0.138, 1.333, 3.707], [7.779, 8.839, 7.012], [7.086, 8.399, 9.699], [0.771, 9.887, 8.948]], "Ti": [[0.998, 7.584, 3.224], [8.703, 3.307, 9.363]]}}, "run_times": ["melt and quench on the learned potential PET-MAD-S 1.6 (with VASP's single points, to correct its pressure), 6 runs (97 to 102 atoms): 3,340 to 4,161 s each on 4 vCPUs (Intel Xeon).", "r²SCAN+rVV10 relaxation in VASP, 6 runs (97 to 102 atoms): 476 to 1,148 s each on 16 vCPUs (AMD EPYC, Intel Xeon).", "r²SCAN response to a field in VASP, 4 runs (97 to 102 atoms): 1,131 to 2,130 s each on 16 vCPUs (AMD EPYC, Intel Xeon).", "r²SCAN+rVV10 force constants in VASP, 4 runs (97 to 102 atoms): 578 to 878 s each on 16 vCPUs (AMD EPYC, Intel Xeon).", "r²SCAN+rVV10 elastic constants in VASP, 5 runs (97 to 102 atoms): 1,056 to 2,613 s each on 16 vCPUs (AMD EPYC, Intel Xeon).", "HSE06 levels in VASP, 4 runs (97 to 102 atoms): 162 to 245 s each on 16 vCPUs (AMD EPYC, Intel Xeon).", "r²SCAN optical spectrum in VASP, 4 runs (97 to 102 atoms): 640 to 1,044 s each on 16 vCPUs (AMD EPYC).", "r²SCAN+rVV10 elastic constants in VASP, with no result: 1,344 s on 16 vCPUs (Intel Xeon)."]}